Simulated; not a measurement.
{"formula": "Sr3Ga8Ti3O20", "space_group": "P-1", "property": "refractive index and optical absorption", "method": {"name": "r²SCAN+U by independent particles, moved to HSE06's gap, without excitons, local fields, phonons or spin–orbit coupling", "program": "dft", "known_error": "We have no test on magnets, and in our tests on 54 other crystals with direct gaps over 1.2 eV, it missed the refractive index measured below the gap by 3% on average."}, "notes": ["In a magnet one shift for all transitions is crude, and those within an ion's own shell, which colour many such crystals, are missing.", "HSE06 can hold up moments and open a false gap in a compound that is really a metal, as many with one d electron or a mixed valence are.", "The onsets share the error of HSE06's gap. In our tests on seven magnetic oxides of Ti or V, HSE06's gap was 0.9 to 2.2 eV wider than the measured one.", "The remaining notes are on the crystal's structure and ground state.", "The crystal's structure is within 0.1 Å of space group C2/m.", "r²SCAN+U can choose the wrong magnetic order, or give one to a crystal that really has none.", "A U can give moments to a compound with one d electron that really has none, as it does the metal SrVO₃, and VO₂, whose ions really pair.", "With a U, an order of the d orbitals can distort a crystal far more than it really does."], "caution": "The crystal's structure or ground state is in some doubt; see the notes after the results.", "structure": {"cell": {"a": 5.132, "b": 9.773, "c": 9.831, "alpha": 73.65, "beta": 75.32, "gamma": 75.4}, "sites": [["Sr", "1a", 0, 0, 0], ["Sr", "2i", 0.2877, 0.7211, 0.7243], ["Ga", "2i", 0.1679, 0.5766, 0.1409], ["Ga", "2i", 0.1693, 0.1404, 0.5759], ["Ga", "2i", 0.3437, 0.0118, 0.2788], ["Ga", "2i", 0.3481, 0.2786, 0.0101], ["Ti", "1g", 0, 0.5, 0.5], ["Ti", "2i", 0.4932, 0.3651, 0.6353], ["O", "2i", 0.01, 0.7164, 0.997], ["O", "2i", 0.0144, 0.9956, 0.7155], ["O", "2i", 0.0954, 0.6943, 0.4563], ["O", "2i", 0.0985, 0.4612, 0.6951], ["O", "2i", 0.3543, 0.1245, 0.3956], ["O", "2i", 0.3554, 0.3958, 0.1235], ["O", "2i", 0.3893, 0.4371, 0.4297], ["O", "2i", 0.4211, 0.67, 0.1654], ["O", "2i", 0.4307, 0.1658, 0.6644], ["O", "2i", 0.4969, 0.9062, 0.9045]], "relaxed_in": "r²SCAN+U (U = 1.4 eV on Ti)", "starting_structure": "a calculated one from the Materials Project"}, "values": {"refractive_index_at_long_wavelengths": 1.89, "electronic_permittivity": 3.58, "refractive_index_at_589_nm": 1.68, "refractive_index_at_589_nm_by_polarisation": {"at 35° from a": 1.06, "at 37° from b": 1.87, "at 54° from b": 1.98}, "birefringence_at_long_wavelengths": 0.133, "birefringence_at_589_nm": 0.916, "abbe_number": null, "onset_of_direct_absorption_at_1_per_μm_eV": 1.83, "onset_above_band_gap_eV": 0.21, "onset_of_direct_absorption_at_10_per_μm_eV": 1.87, "direct_absorption_at_589_nm_per_μm": 2.5, "efficiency_of_an_ideal_solar_cell_0.5_μm_thick_by_direct_absorption_percent": 13.9}, "ground_state": {"method": "r²SCAN+U", "program": "dft", "energy_above_hull_meV_per_atom": 48, "magnetic_order": "antiferromagnetic", "kind_of_order_is_decided_in_this_method": false}, "notes_on_the_results": {"notes": ["Every transition is moved up by 0.79 eV, which makes the least direct gap 1.63 eV, as in HSE06. That is also its band gap, to within 0.02 eV.", "The transition across r²SCAN+U's least direct gap is forbidden or nearly so: its Kane energy 2|p|²/m is under 0.01 eV. No transition at that point up to 3.0 eV higher has a mean Kane energy of 1 eV.", "Some polarisation reaches 1 per μm at 1.82 eV, and each has done so by 3.48 eV. But they don't all reach it at once until 4.76 eV.", "Up to 9 eV, the mean ε₂, smoothed by 0.1 eV, has a peak of 1.4 at 1.9 eV.", "Light of 589 nm lies above the direct gap, so the index there is the real part of a complex one, which we haven't tested and which can change fast with the wavelength. The mean index doesn't rise from 656 nm to 486, where it is 2.40 and 1.87, so it has no Abbe number.", "Sunlight (AM1.5G) offers 24.8 mA/cm² above the band gap of 1.62 eV, of which a film 500 nm thick on a mirror, with no reflection at its front, absorbs 11.5. With only the radiative loss of a perfect absorber with that gap, a film's efficiency would be 13.9%.", "The remaining notes are on the crystal's structure and ground state.", "The crystal's relaxation began in space group C2/m with 34 atoms in the primitive cell, and didn't keep that symmetry.", "Against the structure on which the magnetic orders were first compared, the lowest one's relaxation strains the crystal by up to 1.2% and shifts atoms by up to 0.11 Å."]}, "run_times": {"this_property": ["HSE06 single point with band energies (68 atoms, 8 k-points, bands at 3 k-points, spin-polarised): 2.9 min on 32 vCPUs (AMD EPYC).", "r²SCAN+U single point with independent-particle optics (68 atoms, 48 k-points, 545 bands, k·p interpolation between the k-points, spin-polarised): 8.3 min on 16 vCPUs (AMD EPYC).", "r²SCAN+U single point with independent-particle optics (68 atoms, 48 k-points, 1 k-point for the optics, 145 empty bands, spin-polarised): 19 min on 16 vCPUs (AMD EPYC).", "Together these used 8.8 vCPU-hours."]}}